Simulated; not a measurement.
{"formula": "CsCdAsBr6", "space_group": "P312", "property": "spin–orbit splittings at the band edges", "method": {"name": "r²SCAN with spin–orbit coupling", "program": "dft", "known_error": "In our tests on 11 semiconductors with no atom heavier than tellurium, r²SCAN's split-off energies were typically 5% under the measured ones (in Carrier and Wei, arXiv:cond-mat/0403409), while its gaps are usually too narrow, and its spin splittings have had only one test against measurement (Sakano et al., arXiv:1205.3005)."}, "notes": ["The bands, and so the gap, were made self-consistent with spin–orbit coupling, with no atom moved.", "Coordinates of k are in the reciprocal axes of the conventional cell.", "The remaining notes are on the crystal's structure and ground state.", "The gap of a halide in r²SCAN+rVV10 is typically 25 to 35% too narrow, by our tests."], "structure": {"cell": {"a": 6.947, "c": 8.138}, "sites": [["Cs", "1a", 0, 0, 0], ["Cd", "1d", "1/3", "2/3", 0.5], ["As", "1f", "2/3", "1/3", 0.5], ["Br", "6l", 0.3693, 0.0117, 0.6917]], "relaxed_in": "r²SCAN+rVV10", "starting_structure": "a calculated one from the Alexandria database"}, "values": {"r²SCAN_gap_without_the_coupling_eV": 3.38, "r²SCAN_gap_with_the_coupling_eV": 3.23, "valence_top_at": "near k = (0.12, 0.12, 0.5)", "conduction_bottom_at": "near k = (0.33, 0.33, 0.29)", "valence_spin_splitting_meV": 61, "conduction_spin_splitting_meV": 130}, "ground_state": {"method": "r²SCAN+rVV10", "program": "dft", "energy_above_hull_meV_per_atom": 82, "magnetic_order": "none"}, "notes_on_the_results": {"notes": ["Without the coupling, neither edge is a threefold level that lies clear of the other bands, so no split-off energy is given.", "Spins at the valence edge: the band's two branches lie 61 meV apart. The edge is a valley away from the k-points at which time reversal makes them meet, so it has no linear coefficient. Of such points the band comes nearest to the edge at A, 50 meV lower, near which its branches part by 2αk, with α of 0.22 eV Å across [0 0 1] and 0.05 along it.", "Spins at the conduction edge: the band's two branches lie 125 meV apart, with their spins along [0 0 1]. The edge is a valley away from the k-points at which time reversal makes them meet, so it has no linear coefficient. Of such points the band comes nearest to the edge at A, 142 meV higher, near which its branches part by 2αk, with α of 0.24 eV Å across [0 0 1] and next to nothing along it."]}, "run_times": {"this_property": ["r²SCAN single point, 2 runs (9 atoms): 13 s (48 k-points) and 17 s (150 k-points) on 4 vCPUs (Intel Xeon).", "r²SCAN single point with band energies, 3 runs (9 atoms, 48 k-points): from 15 s (bands at 18 k-points) to 24 s (bands at 40 k-points) on 4 vCPUs (Intel Xeon), summing to 55 s.", "r²SCAN+SOC single point with band energies (9 atoms, 48 k-points, with a search for the band edges over many further k-points): 38 s on 16 vCPUs (Intel Xeon).", "Together these used 16 vCPU-minutes."]}}